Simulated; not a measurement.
{"formula": "Ba4SnTeI2", "space_group": "P2/m", "property": "optical response and colour of a metal", "method": {"name": "r²SCAN+rVV10", "program": "dft", "known_error": "In our tests on 21 metals, its reflectance near 633 nm missed the measured one by 4 percentage points in the median, but by 19 to 28 in copper, TiN and AuAl₂, and in an earlier test by 38 in VN."}, "notes": ["The spectrum is that of independent particles, without local fields or spin–orbit coupling. The free electrons' damping isn't calculated, but taken as 0.1 eV. The transitions between bands are smeared by 0.1 eV, and their lifetimes, which would smooth peaks and dips, are left out.", "A reflectance is a flat surface's at normal incidence, and the colour is that of its mirror reflection in daylight. They and ε are means over polarisations. The film is free-standing and has that mean ε, and the sunlight is AM1.5G. The sphere is far smaller than the wavelength, and a value for a range is a mean over photon energy."], "caution": "Some of these results are doubtful; see the notes after them.", "values": {"unscreened_plasma_energy_of_free_electrons_eV": null, "polarisation_of_plasmon_and_onset": "none, as they are those of the mean ε", "lowest_plasmon_eV": null, "interband_onset_eV": null, "reflectance_percent": {"450 nm": 21, "550 nm": 22, "633 nm": 23, "650 nm": 22}, "permittivity_at_633_nm": {"ε1": 6.1, "ε2": 4.1}, "interband_ε2": {"0.5 eV": 3.9, "0.75 eV": 4.3, "1 eV": 5.1, "1.25 eV": 4.3, "1.5 eV": 4.1, "2 eV": 4.3, "3 eV": 3.9, "5 eV": 4.5}, "colour_CIELAB": {"L*": 54, "a*": 3, "b*": 2, "C*": 4}, "sunlight_absorbed_by_an_opaque_piece_percent": 77, "daylight_through_a_10_nm_film_percent": 64, "width_of_hyperbolic_range_eV": 0.0, "absorption_of_a_small_sphere_in_water_um2_per_um3": {"400 to 700 nm": 11, "700 to 1350 nm": 5.6}, "mean_interband_ε2_from_800_to_2500_nm": 4.4}, "structure": {"cell": {"a": 8.742, "b": 5.059, "c": 8.684, "beta": 109.69}, "sites": [["Ba", "2m", 0.2485, 0, 0.7779], ["Ba", "2n", 0.2333, 0.5, 0.2234], ["Sn", "1a", 0, 0, 0], ["Te", "1e", 0.5, 0.5, 0], ["I", "1f", 0, 0.5, 0.5], ["I", "1g", 0.5, 0, 0.5]], "relaxed_in": "r²SCAN+rVV10", "starting_structure": "a calculated one from the Alexandria database"}, "ground_state": {"method": "r²SCAN+rVV10", "program": "dft", "energy_above_hull_meV_per_atom": 13, "magnetic_order": "none"}, "notes_on_the_results": {"notes": ["In this method it is a semimetal, whose few free carriers depend on how the Fermi level is smeared. Their plasma energy comes out about 0.4 eV (0.5 along b, 0.4 at 52° from c and 0.3 at 33° from a), which is too rough to count as a value, and the plasmon gets none either.", "Up to 8 eV, the mean ε₂ of the transitions between bands has local peaks of 5.2 at 1.0 eV, 4.7 at 2.1 eV, 4.9 at 3.8 eV and 5.3 at 6.0 eV. It is already over 1 at 0.3 eV, the lowest energy that is looked at, so no onset is given.", "At 633 nm, depending on the polarisation, the reflectance runs from 20 to 28%, a contrast of 8 points.", "Between 0.5 and 5 eV, a small sphere of it in water absorbs with its most prominent peak at 4.60 eV, where its cross-section for each volume is 39 μm² per μm³ and ε is 2.1 + 4.5i for the polarisation that absorbs most. The sphere's plasmon needs ε₁ near −3.5 and a small ε₂.", "From 6.45 eV to 7.95 eV, ε₁ is negative for one polarisation and positive for another. But to count as hyperbolic it has to be larger in size than ε₂ in both, and no such range is 0.05 eV wide. Within that stretch it comes nearest at 6.88 eV, where ε is −0.57 + 3.7i along b and 1.5 + 3.7i at 31° from c.", "The remaining notes are on the crystal's structure and ground state.", "The ground state's bands, in r²SCAN+rVV10, touch or overlap only slightly, and that functional can close a real gap."]}, "run_times": {"this_property": ["r²SCAN+rVV10 single point with independent-particle optics (8 atoms, 168 k-points, 84-point k-mesh for the optics, 166 bands, k·p interpolation between the k-points): 19 s on 16 vCPUs (AMD EPYC)."]}}